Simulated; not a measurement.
{"formula": "Rb2SeI2Cl4", "space_group": "I4/m", "property": "band gap", "method": {"name": "HSE06, without phonons or spin–orbit coupling, but for the values that name the coupling", "program": "dft", "known_error": "In our tests on 150 semiconductors to which it gave 1 to 4 eV, HSE06 missed the measured gap by 0.3 eV on average, and was up to about 1 eV too narrow in ionic ones."}, "notes": ["The change that spin–orbit coupling makes to the gap is from HSE06 made self-consistent with it.", "In our tests on 16 gaps under 4 eV, HSE06 with the coupling was 0.2 eV narrower than measured on average, and it can be 1 eV narrower in an ionic crystal.", "Coordinates of k are in the reciprocal axes of the conventional cell."], "structure": {"cell": {"a": 7.555, "c": 10.117}, "sites": [["Rb", "4d", 0, 0.5, 0.25], ["Se", "2a", 0, 0, 0], ["I", "4e", 0, 0, 0.2762], ["Cl", "8h", 0.2048, 0.2466, 0]], "relaxed_in": "r²SCAN+rVV10", "starting_structure": "a calculated one, made by putting other elements into a structure from the Materials Project or the Crystallography Open Database and relaxing it with the learned potential PET-OMat"}, "values": {"band_gap_eV": 2.0, "gap_type": "indirect", "valence_top_at": "zone-boundary point k = (0, 0, 1)", "conduction_bottom_at": "zone-boundary point k = (0.5, 0, 0.5)", "least_direct_gap_eV": 2.34, "least_direct_gap_at": "zone-boundary point k = (0.5, 0, 0.5)", "band_gap_with_spin_orbit_eV": 1.91, "least_direct_gap_with_spin_orbit_eV": 2.12}, "ground_state": {"method": "r²SCAN+rVV10", "program": "dft", "energy_above_hull_meV_per_atom": 37, "band_gap_eV": 1.62, "band_gap_with_spin_orbit_eV": 1.44, "magnetic_order": "none"}, "run_times": {"this_property": ["HSE06 single point with band energies, 2 runs (9 atoms): 10 s (3×3×3 k-mesh, bands at 5 k-points) and 12 s (16 k-points, bands at 1 k-point) on 16 vCPUs (Intel Xeon).", "HSE06+SOC single point with band energies (9 atoms, 16 k-points, bands at 1 k-point): 91 s on 16 vCPUs (Intel Xeon).", "Together these used 30 vCPU-minutes."]}}